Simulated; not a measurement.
{"material": "amorphous SiO₂/largely crystalline HfO₂ with an oxide layer of Lu", "family": "dipole layers between amorphous silica and largely crystalline hafnia", "design": {"dopant": "Lu", "codopant": null, "share": 50}, "added_cations_1e14_per_cm2": {"Lu": 7.26}, "method": "Learned potentials made this structure. NEP89 quenched the two films, and PET-MAD relaxed them, and then, with every mass set to 25 u, melted the middle of the stack at 5000 K, held it at 3200 K for 4.5 ps, cooled it to 1400 K in 9 ps and then to 100 K, and relaxed it. r²SCAN at 500 eV (PAW, Γ point, dipole correction) then relaxed it for up to 12 steps, towards 0.12 eV/Å. Atoms tagged 0 stayed where the potentials put them, and those tagged 2 moved as one body. The undoped stacks' and crystalline oxides' values were calculated beforehand in the DFT code, with the same PAW files. A threshold shift is the vacuum step of a blank, which is the same stack with a layer of HfO₂, less this stack's.", "check_against_measurements": "This method missed its check: for six elements, differences between mean shifts were 0.32 V off, where 0.25 was allowed and predicting no change gives 0.44. That supports a large change's direction, and not its size. The other quantities are unchecked. No measured shift was compared for Lu.", "limits": "There is no silicon channel, gate metal or fixed charge, and the layer was put at the interface by hand. The potentials have no explicit long-range electrostatics. PET-MAD's energies favour large dipoles more than r²SCAN's do, so it probably exaggerates differences between layers. The slab's free faces can set its gap. The melt's height is fixed by an assumed volume for each oxide, which the added thickness mostly repeats.", "note": "This is one small glass. Its step scatters from glass to glass by 0.6 to 1.2 V, depending on the layer, so only the mean of many is a prediction. A state's shares are as the DFT code divides it among the atoms, and another division would give other shares.", "zero_of_the_shifts": "The blank only adds HfO₂ to HfO₂, which should shift nothing, yet its vacuum step lies 0.26 ± 0.05 V from that of the stack with no layer, for an unknown cause. So the zero of these shifts is unsure by about that much, and those from the blank were mostly more negative than the measured ones. This layer's mean shift is negative from the blank and positive from the stack with no layer, so the calculation doesn't show which way it moves a threshold.", "threshold_shift_of_all_cells_V": {"mean": -0.252, "standard_error": 0.076, "cells": 128, "mean_from_the_stack_with_no_layer": 0.013}, "r2SCAN": {"vacuum_step_hafnia_less_silica_eV": -0.916, "slab_gap_eV": 4.202, "highest_filled_state_shares": {"O": 0.9, "Si": 0.01, "Hf": 0.01, "Lu": 0.08}, "lowest_empty_state_shares": {"O": 0.58, "Si": 0.03, "Hf": 0.31, "Lu": 0.08}, "threshold_shift_V": -0.174, "largest_force_left_eV_per_angstrom": 0.101, "dopants": {"Lu": {"effective_coordination_number": 5.09, "oxygen_bond_angstrom": 2.202, "share_of_its_oxygens_on_Si": 0.42, "share_of_its_oxygens_on_Hf": 0.58}}, "Si_O_Si_bridges": 42, "oxygens_on_one_Si": 12, "O_O_bonds": 0}, "structure_from_the_learned_potentials": {"cell_angstrom": [10.5, 10.5, 29.0], "elements": "O O O Si O O Si Si O O O O O O Si O O Si Si O O O Si O O Si Si Si Si O O O Si Si O O O O O O O O O Si O Si O O O O O O Si Si Si O Si O Si O Si O O Si O Si Si O O O O O O O Hf Hf O O O Hf O O O Hf O Hf Hf O O O O Hf O Hf O O Hf O Hf O Hf O O Hf O Hf O O O O O O Hf O O O O Hf Hf Hf O O O O O Hf O Hf O O O Hf Hf Hf O O Hf O Hf O O O O O Lu O Lu O Lu O O O O Lu Lu O Lu O Lu O O O Lu O", "tags": "01010100010011000111100111110000001010000111001100110011100000001111001121211112211112222111111121111222212212222111221122211112121121122122112111111111111111111111", "positions_angstrom": [[1.491, 1.993, 8.726], [9.955, 2.21, 10.132], [9.067, 2.102, 5.22], [4.94, 7.158, 11.705], [9.126, 8.83, 7.378], [6.635, 7.569, 15.752], [10.117, 4.784, 8.102], [3.852, 3.66, 6.389], [1.049, 8.034, 7.444], [4.89, 8.09, 10.349], [8.272, 7.332, 5.377], [5.706, 0.946, 7.947], [7.082, 2.156, 9.689], [0.423, 10.172, 8.938], [5.2, 6.271, 7.003], [8.322, 10.027, 5.182], [3.523, 3.583, 7.949], [0.605, 1.001, 9.996], [2.075, 1.841, 15.661], [0.29, 3.946, 12.207], [8.445, 8.77, 11.779], [2.605, 4.09, 5.476], [10.39, 8.672, 8.38], [1.673, 1.275, 11.247], [9.08, 6.222, 11.684], [7.267, 2.42, 11.279], [8.486, 10.273, 11.118], [9.892, 3.64, 10.906], [1.323, 4.971, 5.851], [8.034, 4.657, 5.574], [4.728, 7.453, 5.998], [4.507, 6.543, 8.451], [7.152, 0.854, 8.698], [3.943, 8.838, 6.293], [2.39, 7.798, 9.895], [4.949, 4.838, 6.299], [10.143, 4.715, 9.687], [9.481, 3.463, 7.398], [6.614, 1.457, 5.501], [8.233, 0.871, 7.479], [0.058, 4.29, 5.112], [7.697, 10.173, 9.682], [1.912, 1.801, 14.053], [3.829, 7.862, 9.116], [1.112, 4.947, 7.479], [1.286, 8.006, 5.832], [10.082, 0.043, 11.228], [2.613, 3.911, 10.38], [4.82, 10.1, 5.867], [6.773, 6.34, 7.264], [8.366, 3.602, 11.547], [5.649, 7.953, 12.905], [9.26, 3.594, 5.78], [5.319, 1.043, 6.356], [2.442, 3.197, 9.027], [5.456, 5.643, 11.5], [5.448, 4.444, 12.645], [9.29, 6.03, 7.462], [9.034, 8.709, 5.753], [0.013, 8.662, 5.104], [8.076, 6.075, 6.381], [2.578, 8.879, 5.443], [1.52, 6.485, 5.354], [8.101, 0.973, 5.856], [9.698, 10.004, 14.45], [2.212, 8.035, 11.501], [9.612, 7.633, 11.255], [0.623, 7.911, 11.919], [3.565, 8.89, 7.872], [4.25, 2.17, 5.96], [3.316, 7.007, 12.193], [7.681, 0.95, 11.948], [6.894, 5.299, 23.19], [0.282, 5.343, 18.215], [4.182, 5.536, 23.29], [5.579, 5.821, 15.539], [3.035, 5.601, 17.98], [3.36, 9.596, 21.13], [5.65, 3.865, 16.136], [4.298, 1.634, 23.329], [8.206, 0.185, 23.332], [0.444, 10.038, 19.905], [5.888, 5.876, 17.746], [1.626, 6.933, 18.57], [8.744, 7.381, 14.17], [6.963, 7.227, 22.504], [1.399, 3.492, 21.721], [5.26, 7.249, 23.723], [10.479, 3.417, 23.309], [5.052, 9.988, 14.644], [0.185, 7.073, 20.102], [6.525, 3.882, 17.876], [8.524, 4.345, 17.684], [7.831, 0.949, 18.94], [8.277, 1.257, 20.889], [3.069, 0.983, 18.853], [9.556, 9.007, 23.125], [1.653, 8.82, 14.567], [4.384, 5.882, 19.391], [0.986, 0.725, 16.145], [5.466, 0.66, 16.135], [8.022, 7.985, 23.896], [8.309, 6.109, 21.359], [9.172, 5.036, 22.884], [5.689, 1.883, 21.896], [4.341, 9.666, 19.335], [2.712, 2.043, 22.248], [4.892, 5.324, 21.475], [8.132, 9.559, 18.471], [2.327, 4.949, 22.727], [2.976, 10.426, 23.489], [8.481, 8.94, 21.415], [6.384, 3.805, 21.742], [0.378, 1.776, 21.265], [2.67, 6.609, 20.333], [2.05, 3.553, 19.804], [10.255, 6.696, 23.37], [4.171, 8.863, 22.959], [3.069, 2.959, 18.34], [9.524, 8.645, 19.621], [4.629, 3.584, 23.804], [5.49, 10.444, 23.45], [8.017, 3.224, 22.788], [10.348, 5.648, 15.267], [9.414, 1.306, 17.727], [9.123, 5.388, 19.523], [6.084, 0.168, 19.867], [9.383, 1.728, 22.666], [2.725, 8.707, 18.374], [0.204, 0.279, 23.277], [5.096, 7.76, 19.278], [10.272, 4.226, 16.562], [6.826, 0.044, 21.824], [9.287, 1.025, 15.752], [9.442, 2.911, 15.224], [2.875, 7.277, 23.185], [1.685, 0.147, 21.756], [6.545, 5.041, 13.773], [1.291, 6.754, 21.978], [5.796, 8.698, 21.556], [7.346, 4.065, 19.979], [10.415, 4.872, 21.217], [0.833, 8.723, 22.092], [8.347, 7.04, 18.842], [8.839, 5.368, 13.533], [0.212, 8.326, 17.6], [3.685, 8.444, 14.122], [3.986, 4.124, 13.188], [2.279, 3.162, 12.334], [3.937, 6.649, 15.181], [2.693, 9.409, 12.177], [3.586, 1.632, 16.243], [5.961, 3.03, 11.975], [1.35, 10.257, 18.04], [7.243, 8.894, 14.123], [7.402, 0.326, 15.543], [1.008, 10.404, 13.083], [1.656, 3.174, 16.62], [10.425, 7.969, 15.334], [4.774, 3.772, 19.057], [6.536, 1.857, 17.717], [9.864, 7.829, 9.659], [6.681, 7.984, 17.823], [5.292, 9.766, 17.463]]}, "structure_after_r2SCAN": {"cell_angstrom": [10.5, 10.5, 29.0], "elements": "O O O Si O O Si Si O O O O O O Si O O Si Si O O O Si O O Si Si Si Si O O O Si Si O O O O O O O O O Si O Si O O O O O O Si Si Si O Si O Si O Si O O Si O Si Si O O O O O O O Hf Hf O O O Hf O O O Hf O Hf Hf O O O O Hf O Hf O O Hf O Hf O Hf O O Hf O Hf O O O O O O Hf O O O O Hf Hf Hf O O O O O Hf O Hf O O O Hf Hf Hf O O Hf O Hf O O O O O Lu O Lu O Lu O O O O Lu Lu O Lu O Lu O O O Lu O", "tags": "01010100010011000111100111110000001010000111001100110011100000001111001121211112211112222111111121111222212212222111221122211112121121122122112111111111111111111111", "positions_angstrom": [[1.491, 1.993, 8.726], [9.909, 2.146, 10.102], [9.067, 2.102, 5.22], [4.772, 6.969, 11.62], [9.126, 8.83, 7.378], [6.336, 7.21, 15.579], [10.117, 4.784, 8.102], [3.852, 3.66, 6.389], [1.049, 8.034, 7.444], [4.764, 8.027, 10.366], [8.272, 7.332, 5.377], [5.706, 0.946, 7.947], [7.091, 2.156, 9.662], [0.429, 10.155, 8.925], [5.2, 6.271, 7.003], [8.322, 10.027, 5.182], [3.523, 3.583, 7.949], [0.584, 0.965, 9.977], [1.85, 1.591, 15.57], [0.227, 3.88, 12.168], [8.35, 8.68, 11.706], [2.605, 4.09, 5.476], [10.39, 8.672, 8.38], [1.634, 1.208, 11.225], [8.884, 6.117, 11.529], [7.22, 2.333, 11.26], [8.436, 10.196, 11.094], [9.834, 3.575, 10.868], [1.323, 4.971, 5.851], [8.034, 4.657, 5.574], [4.728, 7.453, 5.998], [4.507, 6.543, 8.451], [7.152, 0.854, 8.698], [3.943, 8.838, 6.293], [2.287, 7.7, 9.808], [4.949, 4.838, 6.299], [10.13, 4.667, 9.683], [9.481, 3.463, 7.398], [6.614, 1.457, 5.501], [8.233, 0.871, 7.479], [0.058, 4.29, 5.112], [7.657, 10.142, 9.654], [1.776, 1.633, 13.963], [3.756, 7.829, 9.094], [1.112, 4.947, 7.479], [1.286, 8.006, 5.832], [10.03, -0.04, 11.201], [2.652, 3.857, 10.409], [4.82, 10.1, 5.867], [6.773, 6.34, 7.264], [8.314, 3.515, 11.545], [5.462, 7.681, 12.864], [9.26, 3.594, 5.78], [5.319, 1.043, 6.356], [2.478, 3.158, 9.046], [5.301, 5.465, 11.357], [5.345, 4.297, 12.527], [9.29, 6.03, 7.462], [9.034, 8.709, 5.753], [0.013, 8.662, 5.104], [8.076, 6.075, 6.381], [2.578, 8.879, 5.443], [1.52, 6.485, 5.354], [8.101, 0.973, 5.856], [9.52, 9.742, 14.314], [2.063, 7.871, 11.42], [9.48, 7.524, 11.178], [0.49, 7.704, 11.865], [3.565, 8.89, 7.872], [4.25, 2.17, 5.96], [3.146, 6.803, 12.082], [7.634, 0.877, 11.919], [6.544, 4.829, 23.012], [-0.021, 4.971, 18.058], [3.832, 5.066, 23.112], [5.283, 5.453, 15.378], [2.707, 5.254, 17.813], [3.032, 9.17, 20.941], [5.49, 3.472, 15.896], [3.949, 1.164, 23.152], [7.856, -0.285, 23.154], [0.087, 9.575, 19.768], [5.561, 5.482, 17.55], [1.3, 6.56, 18.425], [8.547, 7.174, 14.05], [6.614, 6.757, 22.326], [1.05, 3.022, 21.543], [4.91, 6.779, 23.545], [10.13, 2.946, 23.132], [4.816, 9.766, 14.475], [-0.177, 6.634, 19.932], [6.245, 3.511, 17.693], [8.253, 3.923, 17.514], [7.512, 0.52, 18.786], [7.942, 0.791, 20.72], [2.689, 0.585, 18.708], [9.206, 8.537, 22.947], [1.481, 8.6, 14.486], [4.046, 5.493, 19.223], [0.777, 0.446, 15.975], [5.21, 0.382, 15.997], [7.673, 7.515, 23.719], [7.959, 5.639, 21.181], [8.822, 4.566, 22.706], [5.339, 1.413, 21.719], [3.961, 9.292, 19.118], [2.363, 1.573, 22.07], [4.542, 4.853, 21.297], [7.769, 9.131, 18.305], [1.978, 4.479, 22.549], [2.627, 9.955, 23.311], [8.131, 8.47, 21.237], [6.034, 3.335, 21.564], [0.028, 1.316, 21.082], [2.338, 6.215, 20.168], [1.726, 3.171, 19.647], [9.905, 6.226, 23.192], [3.822, 8.393, 22.782], [2.766, 2.563, 18.204], [9.155, 8.204, 19.441], [4.279, 3.114, 23.626], [5.14, 9.974, 23.272], [7.667, 2.753, 22.61], [10.113, 5.379, 15.119], [9.198, 0.737, 17.611], [8.803, 4.963, 19.358], [5.758, -0.279, 19.679], [9.034, 1.258, 22.489], [2.344, 8.354, 18.184], [-0.146, -0.191, 23.099], [4.714, 7.378, 19.068], [10.005, 3.933, 16.388], [6.476, -0.427, 21.646], [9.041, 0.689, 15.616], [9.225, 2.566, 15.1], [2.525, 6.807, 23.008], [1.336, -0.323, 21.578], [6.438, 4.87, 13.637], [0.942, 6.284, 21.8], [5.447, 8.228, 21.379], [7.026, 3.599, 19.806], [10.075, 4.414, 21.04], [0.484, 8.253, 21.915], [7.99, 6.601, 18.672], [8.668, 5.197, 13.375], [-0.144, 7.958, 17.421], [3.493, 8.158, 14.076], [3.928, 4.013, 13.193], [2.195, 3.057, 12.332], [3.646, 6.336, 15.091], [2.537, 9.23, 12.116], [3.349, 1.399, 16.184], [5.86, 2.88, 11.893], [0.929, 9.919, 17.894], [7.016, 8.627, 14.05], [7.163, -0.01, 15.42], [0.888, 10.234, 13.06], [1.376, 2.9, 16.501], [10.245, 7.692, 15.194], [4.46, 3.39, 18.848], [6.274, 1.488, 17.57], [9.816, 7.805, 9.613], [6.328, 7.6, 17.652], [4.949, 9.436, 17.258]]}, "run_times": ["melt and quench of 2 cells with the learned potential PET-MAD, 64 runs (164 atoms): 2,737 to 4,659 s each on 4 vCPUs (AMD EPYC, Intel Xeon).", "r²SCAN relaxation, 128 runs (164 atoms): 130 to 1,307 s each on 16 vCPUs (AMD EPYC, Intel Xeon).", "HSE06 single point, 4 runs (164 atoms): 473 to 563 s each on 16 vCPUs (AMD EPYC)."]}